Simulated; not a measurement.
{"formula": "ScAu2Sn", "space_group": "Fm-3m", "property": "Mössbauer parameters", "of": {"nucleus": "119Sn"}, "method": {"name": "r²SCAN", "program": "dft", "known_error": "In our tests its isomer shifts missed 27 measured ones by 0.12 mm/s on average, and its splittings were typically a quarter off, and too large for tin(II)."}, "notes": ["The parameters are for atoms at rest. Velocities are for the γ ray of 23.87 keV.", "The isomer shift is against CaSnO₃ or SnO₂, from the density at the nucleus by a straight line that is fitted to the measured shifts of 27 sites. How well it ranks similar crystals hasn't been tested.", "The values leave out spin–orbit coupling."], "structure": {"cell": {"a": 6.795}, "sites": [["Sc", "4a", 0, 0, 0], ["Au", "8c", 0.25, 0.25, 0.25], ["Sn", "4b", 0.5, 0.5, 0.5]], "relaxed_in": "r²SCAN", "starting_structure": "a calculated one from the Alexandria database"}, "values": {"sites": {"Sn": {"isomer_shift_mm_per_s": 1.95, "quadrupole_splitting_mm_per_s": 0}}}, "ground_state": {"method": "r²SCAN", "program": "dft", "energy_above_hull_meV_per_atom": 108, "magnetic_order": "none"}, "notes_on_the_results": {"notes": ["By Löwdin's projections, Sn's valence shell holds 1.58 s and 3.21 p electrons. These counts move charge from anions to cations, so they compare only between sites with like neighbours, and to about 0.03 electron. In a few test crystals an s electron was worth about +3.6 mm/s of shift, and a p electron −0.4."]}, "run_times": {"this_property": ["r²SCAN single point with electric field gradients, 2 runs (4 atoms): 9 s (17×17×17 k-mesh) and 18 s (23×23×23 k-mesh) on 4 vCPUs (AMD EPYC).", "r²SCAN single point (4 atoms, 14×14×14 k-mesh): 12 s on 4 vCPUs (AMD EPYC).", "Together these used 2.6 vCPU-minutes."]}}